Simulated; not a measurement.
{"formula": "Zr3Co2Ga4", "space_group": "P-6", "property": "relaxed structure and formation energy", "method": {"name": "r²SCAN", "program": "dft", "known_error": "On magnetic metals in our tests, it missed measured formation enthalpies by 0.08 eV per atom and volumes by 2% on average. Its competing phases and elements may have used any of our builds. Put on one zero, their energies agreed within 0.13 meV per atom in nine of ten, but about one magnetic run in fifty ended in another state."}, "notes": ["A learned potential took the relaxation's first steps, and DFT finished it. No distortion of lower symmetry was looked for, except any that an order of spins or orbitals brings, so the crystal may be unstable against one.", "The hull is built from a list of measured and predicted phases of these elements, in the same method. Most of those were relaxed by a learned potential and then loosely by DFT, which in a few left the potential's cell as it was.", "In our tests the cohesive energies of 22 transition metals missed by 0.4 eV per atom on average, and a compound carries its elements' errors in proportion.", "The states at the Fermi level are averaged over about 0.1 eV.", "A label such as Co1 counts that element's sites, in the structure's order.", "The formation energy is relative to ω-Zr (lower in r²SCAN than its usual form), ferromagnetic fcc Co (lower in r²SCAN than its usual form) and α-Ga.", "Our list of phases has no other structure of this formula, so none was compared.", "r²SCAN puts the magnetic metals Cr, Fe and Co too low in energy beside many of their compounds, so one that has been made can seem unstable, most of all where that element is among its competing phases. In our tests, the formation energies of CoSb, Co₂P, Zr₂Co, HfCo₂, FeGe, FeSi and Cr₃Si lay about 0.1 to 0.2 eV per atom above measured ones, but those of Pt's alloys with Cr or Fe (CrPt₃, FePt, FePt₃ and Fe₃Pt) lay about as far below."], "caution": "Some of these results are doubtful; see the notes after them.", "structure": {"cell": {"a": 6.602, "c": 3.837}, "sites": [["Zr", "3j", 0.0139, 0.4119, 0], ["Co", "1a", 0, 0, 0], ["Co", "1d", "1/3", "2/3", 0.5], ["Ga", "1f", "2/3", "1/3", 0.5], ["Ga", "3k", 0.012, 0.7627, 0.5]], "relaxed_in": "r²SCAN", "before_relaxation": {"source": "a guess, made by putting other elements into another crystal's structure, and relaxing or resizing it with learned potentials", "space_group": "P-6", "cell": {"a": 6.696, "c": 3.711}, "sites": [["Zr", "3j", 0.0184, 0.4104, 0], ["Co", "1a", 0, 0, 0], ["Co", "1d", "1/3", "2/3", 0.5], ["Ga", "1f", "2/3", "1/3", 0.5], ["Ga", "3k", 0.0068, 0.7557, 0.5]]}}, "values": {"formation_energy_eV_per_atom": -0.58, "energy_above_hull_meV_per_atom": 0, "cohesive_energy_eV_per_atom": 4.79, "band_gap_eV": 0.0, "states_at_fermi_level_per_eV_per_atom": 0.43, "unenhanced_sommerfeld_coefficient_mJ_per_K2_per_mol_of_atoms": 1.0, "density_g_per_cm3": 7.69, "volume_Å3_per_atom": 16.1, "magnetic_order": "antiferromagnetic", "kind_of_order_is_decided_in_this_method": true, "net_moment_μB_per_formula_unit": 0.0, "dimensions_of_bonding": 3, "is_polar": false, "nearest_neighbours_Å": {"Co–Ga": 2.5, "Ga–Ga": 2.6, "Zr–Co": 2.67}, "neighbours": {"Zr": "3 Co (1 at 2.67 and 2 at 2.72 Å), 8 Ga at 2.83 to 3.11 Å and 4 Zr (2 at 3.34 and 2 at 3.61 Å)", "Co1": "6 Ga at 2.50 Å and 3 Zr at 2.67 Å", "Co2": "3 Ga at 2.50 Å and 6 Zr at 2.72 Å", "Ga1": "3 Ga at 2.60 Å and 6 Zr at 2.83 Å", "Ga2": "3 Co at 2.50 Å, 3 Ga (1 at 2.60 and 2 at 2.79 Å) and 6 Zr (2 at 2.93, 2 at 3.01 and 2 at 3.11 Å)"}, "shortest_distances_of_other_pairs_Å": {"Co–Co": 3.84}, "lowest_mixture_of_other_formulas": [{"formula": "Zr3CoGa5", "space_group": "P-62m", "share_of_atoms": 0.5, "formation_energy_eV_per_atom": -0.618, "structure_is_by_analogy": true}, {"formula": "Co2ZrGa", "space_group": "Fm-3m", "share_of_atoms": 0.333, "formation_energy_eV_per_atom": -0.434, "structure_is_from": "the Materials Project"}, {"formula": "ZrGa", "space_group": "I4_1/amd", "share_of_atoms": 0.167, "formation_energy_eV_per_atom": -0.724, "structure_is_from": "the Materials Project"}], "energy_above_that_mixture_meV_per_atom": -6}, "notes_on_the_results": {"notes": ["The relaxed crystal is itself among the listed phases, one built by analogy with a form of Tm₃Co₂In₄.", "Only some starts reach its moments, and DFT often gives such a metal moments that the real one lacks, so this one's may not be real."]}, "run_times": {"relaxation_and_ground_state": ["The learned potential PET-OMat, first guess at the structure, which DFT may not use (9 atoms): 8 s on 4 vCPUs (AMD EPYC).", "r²SCAN single point, 11 runs (9 atoms): from 10 s (270 k-points, light settings) to 29 s (243 k-points, spin-polarised, light settings) on 4 vCPUs (AMD EPYC), summing to 3.3 min.", "r²SCAN single point, 9 runs: from 11 s (18 atoms, 180 k-points, light settings) to 4.2 min (36 atoms, 256 k-points, spin-polarised) on 16 vCPUs (AMD EPYC), summing to 10 min.", "r²SCAN relaxation, 6 runs (spin-polarised): from 20 s (9 atoms, 360 k-points, 5 steps) to 3.0 min (36 atoms, 75 k-points, 5 steps) on 16 vCPUs (AMD EPYC), summing to 5.8 min.", "r²SCAN single point with band energies (18 atoms, 512 k-points, bands at 238 k-points, spin-polarised): 3.4 min on 16 vCPUs (AMD EPYC).", "Together these used 5.4 vCPU-hours."]}}